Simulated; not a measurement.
{"formula": "Ti2NiGa2", "space_group": "P4/mbm", "property": "Bader charges", "method": {"name": "r²SCAN, with Bader's analysis of the density", "program": "our DFT code", "known_error": "In our tests on over 100 crystals, our DFT code's and VASP's mean charges of an element differed by 0.01 e in the median, and by about 0.3 e at most, in perchlorates, where our DFT code's match a calculation with all the electrons."}, "notes": ["A Bader charge is not an oxidation state: in a salt it's usually smaller, and in an alloy it also counts how the atoms share the space.", "Our own script averages the atoms' charges, and gives any maximum of the density on a bond between two like atoms of a non-metal or metalloid to those atoms.", "Electrons between the atoms, as in an electride, count as an atom's unless the density has a maximum there."], "structure": {"cell": {"a": 6.138, "c": 3.95}, "sites": [["Ti", "4g", 0.1674, 0.6674, 0], ["Ni", "2b", 0, 0, 0.5], ["Ga", "4h", 0.3579, 0.8579, 0.5]], "relaxed_in": "r²SCAN", "starting_structure": "a calculated one from the Alexandria database"}, "values": {"mean_charges_e": {"Ti": 1.28, "Ni": -0.8, "Ga": -0.88}, "mean_basin_volumes_Å3": {"Ti": 11.4, "Ni": 16.7, "Ga": 17.4}}, "ground_state": {"method": "r²SCAN", "program": "our DFT code", "energy_above_hull_meV_per_atom": 94, "magnetic_order": "none"}, "run_times": {"this_property": ["Our DFT code, r²SCAN single point with Bader charges (10 atoms, 576 k-points): 51 s on 4 vCPUs (Intel Xeon)."]}}